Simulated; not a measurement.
{"formula": "Bi2Ti2O7", "space_group": "C2/m", "property": "point defect", "of": {"defect": "N on O's site", "site": ["O", "4i", 0.3922, 0, 0.7719]}, "method": {"name": "HSE06 supercell at one k-point, with the atoms held where r²SCAN left them after a search in PBEsol, and corrected for its size", "program": "VASP 6.6.1, with our DFT code for the band gap and the permittivities, and pydefect 0.10.1 for the correction", "known_error": "Only two deep acceptors' levels were checked, which were 0.06 and 0.13 eV deeper than measured."}, "notes": ["Only the nearest neighbours are listed, so longer bonds may be left out.", "In such a compound of Bi and Ti, HSE06's gap may be too wide as well as too narrow, and the levels' depths err with it.", "The remaining notes are on the crystal's structure and ground state.", "With spin–orbit coupling a gap in r²SCAN is usually too narrow, so it needn't be nearer the real one than the gap without."], "caution": "Some of these results are doubtful; see the notes after them.", "values": {"host_band_gap_eV": 3.86, "stable_charges": [3, 0, -1], "transition_levels": [{"charges": "+3/0", "above_valence_band_eV": 0.88, "below_conduction_band_eV": 2.98}, {"charges": "0/-1", "above_valence_band_eV": 0.93, "below_conduction_band_eV": 2.93}]}, "structure": {"cell": {"a": 7.598, "b": 8.203, "c": 5.18, "beta": 96.2}, "sites": [["Bi", "4g", 0, 0.2845, 0], ["Ti", "4i", 0.2391, 0, 0.4594], ["O", "2c", 0, 0, 0.5], ["O", "4i", 0.3922, 0, 0.7719], ["O", "8j", 0.2254, 0.3279, 0.7408]], "relaxed_in": "r²SCAN", "starting_structure": "a calculated one from the Alexandria database"}, "ground_state": {"method": "r²SCAN", "program": "our DFT code", "energy_above_hull_meV_per_atom": 47, "magnetic_order": "none"}, "notes_on_the_results": {"notes": ["Charges from +3 to −1 were calculated, in a supercell of 66 atoms whose images lie 9.7 Å apart. There, at one mean-value k-point, away from Γ, VASP relaxed 20 defect structures with PBEsol, and then, with r²SCAN, the best at each charge that the defect held. A relaxation stops, often at its first step in the second functional, once it is predicted to gain under 4 meV more in the first or 8 meV in the second, and that gain is counted. One that runs out of steps may have up to 50 meV left. The size correction (after Kumagai and Oba) uses a static permittivity of 14 to 42 by axis. Of three sites it is on the one that is lowest at a charge of −1, by 0.26 and 0.37 eV in PBEsol. Its other charges were started only there, and on another site its levels may differ.", "VASP then ran HSE06 on five of the defect's structures and on the perfect cell, with the atoms held. Those are the states that were stable in r²SCAN or might become so, and the hybrid hasn't tested any other charge. The valence-band top is the perfect cell's highest level, moved by r²SCAN's step from its k-point to the true top, and the gap of 3.9 eV is HSE06's by our DFT code. These values leave out spin–orbit coupling, which narrows the ground state's gap by 0.32 eV.", "As the Fermi level rises through the gap, the defect's charge goes from +3 to 0, then −1. (+3/0) lies 0.88 eV above the valence-band top and 2.98 eV below the conduction-band bottom. It takes more than one electron at once (negative U), and there the charge +2 lies 0.63 eV higher and +1 lies 0.27 eV higher. (0/−1) lies 0.93 eV above the valence-band top and 2.93 eV below the conduction-band bottom.", "Counting from the valence-band top, the study from r²SCAN's energies, in the same gap, has (+3/0) at 0.66 eV; (0/−1) at 0.90 eV.", "At a charge of −1, it has 1 Ti at 1.87 Å and 2 Bi at 2.17 Å, where O had 1 Ti at 1.89 Å and 2 Bi at 2.23 Å. At a charge of 0, with one unpaired electron and 71% of the atoms' spin on one N, it has 1 Ti at 1.99 Å and 2 Bi at 2.26 Å, where O had 1 Ti at 1.89 Å and 2 Bi at 2.23 Å. At a charge of +3, it has 2 O at 1.36 to 1.50 Å and 2 Bi at 2.38 Å, where O had 1 Ti at 1.89 Å and 2 Bi at 2.23 Å (of which 1 Ti is now 3.62 Å away), and lies 1.7 Å off the site, and 3 O atoms have moved 0.9 to 1.0 Å off their sites.", "At a charge of +1 at least one starting structure didn't settle, or rearranged the whole cell, and is left out.", "The remaining notes are on the crystal's structure and ground state.", "Another structure of this formula, one from the Materials Project in space group Pna2_1, lies 29 meV per atom below the crystal.", "Without spin–orbit coupling, a wide gap in r²SCAN of an oxide of Bi is typically within about 10% of the measured edge of absorption."]}, "run_times": {"this_property": ["Our DFT code, r²SCAN single point (11 atoms, 54 k-points): 7 s on 4 vCPUs (AMD EPYC).", "Our DFT code, HSE06 single point with band energies (11 atoms, 36 k-points, bands at 4 k-points): 45 s on 16 vCPUs (AMD EPYC).", "Our DFT code, r²SCAN single point with band energies (11 atoms, 128 k-points, bands at 4 k-points): 8 s on 4 vCPUs (AMD EPYC).", "Our DFT code, r²SCAN DFPT Γ-point phonons, permittivity and Born charges with their ground state (11 atoms, 54 k-points, further k-points of its own for the field's response): 20 s on 16 vCPUs (AMD EPYC).", "pydefect, finite-size charge corrections, 26 runs: 2 to 5 s each on 4 vCPUs (AMD EPYC), summing to 69 s.", "Its runs, timed or not, include those on the perfect crystal, and the semilocal search for the defect's structures."]}}